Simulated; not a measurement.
{"material": "amorphous Sr₀.₈In₀.₂O₁.₁ on 4H-SiC", "family": "amorphous insulators on GaN and silicon carbide", "design": {"channel": "4H-SiC", "host": "Sr", "guest": "In", "share": 0.2, "nitrogen": 0}, "what": "one cell of amorphous Sr₀.₈In₀.₂O₁.₁", "formula": "In10Sr40O55", "method": "Quenched from the melt with the learned potential PET-MAD, which also gave the vibrations, and relaxed with its cell in r²SCAN (our DFT code). The gap with vibrations is from one snapshot, so its difference from the gap at rest is noisy. A gap is at Γ. It passes over one filled level for every 20 anions, and up to as many empty ones that are spread over fewer than ten atoms. Our DFT code is version 0.2.0, and VASP is version 6.6.1, in our patched build r10. PET-MAD gives forces in two ways, as the gradient of its energy and by a quicker direct prediction, which needn't agree with it. This cell was quenched with the gradient, and the glasses in the method's own check against measurements with the direct forces. The optical permittivity is from r²SCAN in VASP.", "check_against_measurements": {"summary": "Barriers for holes were compared with 18 photoemission values from three groups, mostly of simple oxides on GaN. A change of insulator within one group's values was 0.63 eV off, against 1.03 eV for predicting no change, but among the metal oxides alone it was hardly better than predicting no change. Barriers for electrons failed the same check (1.6 eV off, no better than no change), and oxynitrides, the interface's own dipole and the other properties are unchecked.", "properties": {"barrier for holes": {"bar": "missed, with an error in a change of 0.63 eV, where 0.5 was allowed and predicting no change gives 1.03", "least_change_taken_as_resolved": "0.65 eV"}}, "failed": {"barrier for electrons": "an error in a change of 1.63 eV, against a bar of 0.50 and 1.60 for predicting no change"}}, "known_limit": "Against 12 measured cases on GaN and SiC, ten of this method's conduction edges were within about 0.8 eV, as often high as low. MgO's was about 3 eV too low, and that of an oxide of Al and Ti 1.5 eV too high. So a change in the barrier for electrons between insulators was no better than predicting none.", "caveats": ["By our own rule, a cell is partly crystallised if its cations' strongest Bragg peak is over half a perfect crystal's. Glassy ones have 0.15 to 0.4 of it, and some lie between.", "The hybrid's gaps of these glasses can miss those of real films by about 2 eV either way. Silica's is 9.9 eV against a measured 8.9 (Afanas'ev and Stesmans, 2000), and MgO's barriers on GaN are 2.3 eV for holes and 0.1 for electrons, against a measured 1.2 and 2.8 (Supardan and colleagues, 2019)."], "quench_ps": 13.8, "partly_crystallised": false, "density_g_cm3": 4.885, "optical_permittivity_zz": 3.551, "gap_ev": {"r2scan": 2.434, "hse06": 3.387, "dielectric_dependent_pbe0": 4.389, "dielectric_dependent_pbe0_with_vibrations": 3.978}, "cations": {"In": {"anions_around": 4.6, "median_bond_angstrom": 2.127}, "Sr": {"anions_around": 5.575, "median_bond_angstrom": 2.527}}, "largest_force_left_ev_angstrom": 0.046, "structure_from_learned_potential": {"lattice_angstrom": [[12.485, 0.0, 0.0], [0.0, 12.485, 0.0], [0.0, 0.0, 12.485]], "sites_fractional": [["In", 0.5787, 0.7534, 0.3386], ["O", 0.8628, 0.7593, 0.1191], ["O", 0.1482, 0.3053, 0.6838], ["In", 0.4744, 0.1276, 0.6079], ["Sr", 0.2787, 0.7301, 0.3081], ["O", 0.048, 0.563, 0.0827], ["O", 0.2126, 0.4134, 0.921], ["Sr", 0.3765, 0.9613, 0.8037], ["O", 0.2314, 0.9464, 0.6612], ["O", 0.5421, 0.279, 0.671], ["O", 0.2294, 0.5632, 0.4242], ["O", 0.6294, 0.9007, 0.4313], ["O", 0.6005, 0.406, 0.4463], ["O", 0.0383, 0.9849, 0.1445], ["Sr", 0.7698, 0.4225, 0.7831], ["In", 0.5499, 0.0198, 0.3476], ["Sr", 0.5492, 0.6352, 0.8101], ["Sr", 0.5723, 0.1767, 0.8417], ["In", 0.522, 0.2686, 0.3592], ["Sr", 0.2181, 0.9474, 0.0689], ["O", 0.3778, 0.4789, 0.6393], ["In", 0.5265, 0.4281, 0.5945], ["Sr", 0.8828, 0.6936, 0.3058], ["Sr", 0.7184, 0.2397, 0.5841], ["Sr", 0.1441, 0.8193, 0.7816], ["Sr", 0.0908, 0.2574, 0.954], ["O", 0.5609, 0.3393, 0.2123], ["Sr", 0.5872, 0.4033, 0.024], ["O", 0.1946, 0.8156, 0.454], ["O", 0.444, 0.1273, 0.2768], ["O", 0.4525, 0.2731, 0.9648], ["O", 0.4952, 0.0013, 0.9741], ["Sr", 0.4114, 0.5147, 0.3448], ["Sr", 0.5398, 0.865, 0.6004], ["O", 0.7645, 0.2192, 0.7775], ["Sr", 0.9064, 0.4579, 0.0141], ["O", 0.7919, 0.0086, 0.9513], ["O", 0.8555, 0.1011, 0.5772], ["O", 0.6863, 0.2359, 0.9992], ["Sr", 0.9911, 0.9607, 0.9487], ["In", 0.2582, 0.9611, 0.5011], ["O", 0.9035, 0.5052, 0.3555], ["In", 0.8314, 0.1781, 0.9313], ["Sr", 0.0597, 0.9123, 0.3259], ["Sr", 0.7988, 0.0707, 0.4013], ["Sr", 0.2126, 0.5929, 0.9948], ["O", 0.3625, 0.1525, 0.7309], ["Sr", 0.2318, 0.387, 0.523], ["O", 0.8725, 0.8972, 0.3461], ["O", 0.434, 0.772, 0.733], ["Sr", 0.3227, 0.3592, 0.0758], ["Sr", 0.5325, 0.149, 0.1039], ["Sr", 0.3629, 0.3486, 0.8009], ["Sr", 0.2653, 0.1972, 0.3148], ["O", 0.1748, 0.0527, 0.3907], ["O", 0.4208, 0.005, 0.4998], ["O", 0.7192, 0.833, 0.701], ["O", 0.9809, 0.1294, 0.846], ["O", 0.9624, 0.8656, 0.7843], ["O", 0.877, 0.2313, 0.3296], ["O", 0.7148, 0.6755, 0.3969], ["O", 0.9246, 0.2503, 0.0609], ["O", 0.1554, 0.6446, 0.6905], ["O", 0.3497, 0.8127, 0.1294], ["O", 0.5728, 0.7639, 0.9833], ["O", 0.68, 0.0919, 0.2414], ["O", 0.7662, 0.5825, 0.8878], ["Sr", 0.1072, 0.4705, 0.767], ["Sr", 0.0288, 0.1737, 0.2117], ["O", 0.5886, 0.1519, 0.4656], ["Sr", 0.7924, 0.8285, 0.5124], ["Sr", 0.778, 0.543, 0.5252], ["Sr", 0.7857, 0.9398, 0.1633], ["O", 0.2971, 0.5396, 0.1734], ["Sr", 0.4408, 0.6406, 0.0848], ["Sr", 0.8377, 0.0057, 0.7345], ["O", 0.9514, 0.3892, 0.8385], ["O", 0.5615, 0.6228, 0.2236], ["O", 0.5821, 0.8825, 0.221], ["O", 0.1924, 0.2306, 0.1307], ["O", 0.1251, 0.7815, 0.9862], ["O", 0.8674, 0.3721, 0.5673], ["O", 0.5582, 0.0222, 0.7178], ["In", 0.0249, 0.7286, 0.1036], ["Sr", 0.958, 0.2484, 0.6887], ["O", 0.7495, 0.4689, 0.1183], ["O", 0.8988, 0.6807, 0.5682], ["Sr", 0.1749, 0.11, 0.7348], ["O", 0.3747, 0.3308, 0.4075], ["Sr", 0.0817, 0.6696, 0.5166], ["O", 0.6435, 0.5187, 0.6705], ["Sr", 0.1164, 0.5064, 0.2672], ["Sr", 0.7168, 0.6536, 0.0557], ["Sr", 0.6415, 0.9065, 0.8661], ["In", 0.9442, 0.3545, 0.4169], ["O", 0.0768, 0.7203, 0.265], ["O", 0.4432, 0.7075, 0.4262], ["O", 0.1988, 0.9954, 0.8916], ["O", 0.4581, 0.5231, 0.9386], ["In", 0.4942, 0.877, 0.0819], ["Sr", 0.8592, 0.7121, 0.7576], ["O", 0.1033, 0.3331, 0.3732], ["Sr", 0.6852, 0.4948, 0.2908], ["Sr", 0.7614, 0.2668, 0.179], ["Sr", 0.3313, 0.6678, 0.5978]]}, "structure_after_r2scan": {"lattice_angstrom": [[12.72, 0.109, -0.182], [0.109, 12.225, 0.314], [-0.182, 0.314, 12.105]], "sites_fractional": [["In", 0.5915, 0.7343, 0.3463], ["O", 0.883, 0.7566, 0.0924], ["O", 0.0725, 0.3271, 0.6108], ["In", 0.4391, 0.1503, 0.5996], ["Sr", 0.2843, 0.7329, 0.3117], ["O", 0.0593, 0.5452, 0.0223], ["O", 0.2032, 0.3773, 0.8875], ["Sr", 0.3356, 0.9439, 0.8061], ["O", 0.1725, 0.9562, 0.6822], ["O", 0.5423, 0.2808, 0.6806], ["O", 0.2406, 0.5628, 0.4234], ["O", 0.624, 0.8774, 0.4384], ["O", 0.584, 0.388, 0.4472], ["O", 0.0811, 0.0145, 0.1283], ["Sr", 0.714, 0.4037, 0.8081], ["In", 0.5997, 0.0136, 0.3373], ["Sr", 0.537, 0.6432, 0.8122], ["Sr", 0.5752, 0.1716, 0.8476], ["In", 0.5229, 0.2551, 0.352], ["Sr", 0.2861, 0.0322, 0.0833], ["O", 0.3905, 0.4852, 0.6321], ["In", 0.5377, 0.4361, 0.597], ["Sr", 0.8953, 0.6678, 0.285], ["Sr", 0.7028, 0.2114, 0.5693], ["Sr", 0.0729, 0.7902, 0.7328], ["Sr", 0.1085, 0.2225, 0.9747], ["O", 0.5949, 0.3271, 0.2171], ["Sr", 0.5876, 0.4323, 0.0414], ["O", 0.1889, 0.8066, 0.4616], ["O", 0.4726, 0.1046, 0.2576], ["O", 0.477, 0.288, 0.9677], ["O", 0.4768, 0.015, 0.9894], ["Sr", 0.4182, 0.5054, 0.352], ["Sr", 0.5138, 0.89, 0.5916], ["O", 0.7533, 0.2013, 0.7761], ["Sr", 0.8925, 0.4568, 0.0044], ["O", 0.7372, 0.0365, 0.9682], ["O", 0.8283, 0.053, 0.5758], ["O", 0.7136, 0.2911, 0.9936], ["Sr", 0.0523, 0.9568, 0.9437], ["In", 0.2068, 0.9615, 0.5174], ["O", 0.9679, 0.5243, 0.4124], ["In", 0.8321, 0.1795, 0.942], ["Sr", 0.0716, 0.8912, 0.2851], ["Sr", 0.8978, 0.0641, 0.4054], ["Sr", 0.2234, 0.5901, 0.9076], ["O", 0.3108, 0.2266, 0.6621], ["Sr", 0.2444, 0.3758, 0.522], ["O", 0.8944, 0.8745, 0.3388], ["O", 0.4194, 0.7835, 0.7272], ["Sr", 0.3276, 0.3637, 0.0667], ["Sr", 0.5764, 0.1564, 0.0987], ["Sr", 0.3729, 0.3627, 0.7988], ["Sr", 0.2886, 0.1565, 0.341], ["O", 0.1169, 0.0513, 0.3954], ["O", 0.3565, 0.0261, 0.5091], ["O", 0.6955, 0.8347, 0.718], ["O", 0.9715, 0.1312, 0.8499], ["O", 0.9302, 0.8493, 0.8324], ["O", 0.9139, 0.2456, 0.3374], ["O", 0.7364, 0.6599, 0.4045], ["O", 0.9355, 0.2547, 0.0617], ["O", 0.1685, 0.6184, 0.7033], ["O", 0.3588, 0.8379, 0.153], ["O", 0.5537, 0.7666, 0.9866], ["O", 0.7259, 0.0901, 0.259], ["O", 0.7037, 0.5639, 0.9233], ["Sr", 0.0729, 0.4593, 0.7542], ["Sr", 0.0611, 0.1894, 0.2311], ["O", 0.5613, 0.1272, 0.4737], ["Sr", 0.7967, 0.8321, 0.5208], ["Sr", 0.8172, 0.5423, 0.5642], ["Sr", 0.8022, 0.9362, 0.1543], ["O", 0.3146, 0.5238, 0.1812], ["Sr", 0.4183, 0.6526, 0.0863], ["Sr", 0.8244, 0.9961, 0.7633], ["O", 0.8936, 0.4338, 0.793], ["O", 0.5652, 0.6093, 0.2219], ["O", 0.6261, 0.8659, 0.2131], ["O", 0.2328, 0.2118, 0.142], ["O", 0.1421, 0.7711, 0.9416], ["O", 0.8337, 0.3517, 0.532], ["O", 0.4976, 0.035, 0.7267], ["In", 0.039, 0.7074, 0.0597], ["Sr", 0.9139, 0.2601, 0.6929], ["O", 0.7975, 0.4995, 0.1673], ["O", 0.9232, 0.6959, 0.6224], ["Sr", 0.1551, 0.1463, 0.7199], ["O", 0.3785, 0.3073, 0.4015], ["Sr", 0.0823, 0.6447, 0.507], ["O", 0.6454, 0.5349, 0.6701], ["Sr", 0.1401, 0.5013, 0.2558], ["Sr", 0.7079, 0.669, 0.0833], ["Sr", 0.6035, 0.9135, 0.8637], ["In", 0.9843, 0.3528, 0.4453], ["O", 0.0897, 0.7021, 0.2301], ["O", 0.45, 0.6989, 0.4222], ["O", 0.2114, 0.0668, 0.9018], ["O", 0.4169, 0.5337, 0.933], ["In", 0.5031, 0.8831, 0.0992], ["Sr", 0.8212, 0.7005, 0.7966], ["O", 0.1299, 0.3263, 0.3618], ["Sr", 0.6965, 0.4822, 0.325], ["Sr", 0.7906, 0.2788, 0.1941], ["Sr", 0.3284, 0.6672, 0.5919]]}, "run_times": ["r²SCAN and HSE06 on the channel's crystal in our DFT code (8 atoms): 8 s on 16 vCPUs (Intel Xeon).", "melt and quench of the insulator on the channel with PET-MAD, 10 runs (285 atoms): 928 to 1,990 s each on 16 vCPUs (AMD EPYC).", "r²SCAN relaxation of the stack in our DFT code, 10 runs (381 atoms): 264 to 814 s each on 16 vCPUs (AMD EPYC, Intel Xeon).", "melt, quench and vibrations of the glass with PET-MAD, on its energy's gradient, 6 runs (105 atoms): 3,597 to 3,762 s each on 4 vCPUs (AMD EPYC).", "r²SCAN relaxation of the glass in our DFT code, 6 runs (105 atoms): 174 to 749 s each on 16 vCPUs (AMD EPYC, Intel Xeon).", "levels of the glass in our DFT code, once with HSE06 and twice with dielectric-dependent PBE0, 6 runs (105 atoms): 335 to 688 s each on 16 vCPUs (AMD EPYC, Intel Xeon)."]}